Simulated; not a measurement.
{"formula": "Rh2SbAs", "space_group": "P2_1/m", "property": "band gap", "method": {"name": "HSE06, without phonons or spin–orbit coupling, but for the values that name the coupling", "program": "dft", "known_error": "In our tests HSE06 closed several narrow gaps, of up to 0.3 eV, and an optical one of 0.75 eV. A zero can also be false where the real crystal has a lower symmetry."}, "values": {"band_gap_eV": 0.0, "band_gap_with_spin_orbit_eV": 0.0}, "structure": {"cell": {"a": 5.825, "b": 3.763, "c": 6.265, "beta": 90.5}, "sites": [["Rh", "2e", 0.0024, 0.25, 0.2141], ["Rh", "2e", 0.4937, 0.25, 0.3173], ["Sb", "2e", 0.2997, 0.25, 0.9077], ["As", "2e", 0.8004, 0.25, 0.5835]], "relaxed_in": "r²SCAN", "starting_structure": "a calculated one from the Open Quantum Materials Database"}, "ground_state": {"method": "r²SCAN", "program": "dft", "energy_above_hull_meV_per_atom": 37, "band_gap_eV": 0.0, "band_gap_with_spin_orbit_eV": 0.0, "magnetic_order": "none"}, "notes_on_the_results": {"notes": ["When HSE06 is made self-consistent with spin–orbit coupling, there is still no gap.", "The remaining notes are on the crystal's structure and ground state.", "Another structure of this formula, one from Alexandria in space group P2_1/c, lies 5 meV per atom below the crystal."]}, "run_times": {"this_property": ["HSE06 single point with band energies (8 atoms, 128 k-points, bands at 10 k-points): 25 s on 16 vCPUs (AMD EPYC).", "r²SCAN+SOC single point with band energies (8 atoms, 192 k-points, with a search for the band edges over many further k-points): 22 s on 16 vCPUs (AMD EPYC).", "HSE06+SOC single point with band energies (8 atoms, 128 k-points, bands at 4 k-points): 2.4 min on 32 vCPUs (AMD EPYC).", "Together these used 90 vCPU-minutes."]}}